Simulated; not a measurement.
{"formula": "V5MoGe2", "space_group": "P-4m2", "property": "relaxed structure and formation energy", "method": {"name": "r²SCAN", "program": "dft", "known_error": "On alloys and other crystals with few anions or none in our tests, it missed measured formation enthalpies by 0.05 eV per atom and volumes by 1.5% on average. Its competing phases and elements may have used one too. Put on one zero, their energies agreed within 0.13 meV per atom in nine of ten, but about one magnetic run in fifty ended in another state."}, "notes": ["A learned potential took the relaxation's first steps, and DFT finished it. No distortion of lower symmetry was looked for, except any that an order of spins or orbitals brings, so the crystal may be unstable against one.", "The hull is built from a list of measured and predicted phases of these elements, in the same method. Most of those were relaxed by a learned potential and then loosely by DFT, which in a few left the potential's cell as it was.", "In our tests the cohesive energies of 22 transition metals missed by 0.4 eV per atom on average, and a compound carries its elements' errors in proportion.", "The states at the Fermi level are averaged over about 0.1 eV.", "A label such as V1 counts that element's sites, in the structure's order.", "The formation energy is relative to bcc V, bcc Mo and diamond Ge.", "Our list of phases has no other structure of this formula, so none was compared."], "values": {"formation_energy_eV_per_atom": -0.379, "energy_above_hull_meV_per_atom": 0, "cohesive_energy_eV_per_atom": 4.97, "band_gap_eV": 0.0, "states_at_fermi_level_per_eV_per_atom": 1.13, "unenhanced_sommerfeld_coefficient_mJ_per_K2_per_mol_of_atoms": 2.66, "density_g_per_cm3": 7.59, "volume_Å3_per_atom": 13.56, "magnetic_order": "none", "dimensions_of_bonding": 3, "is_polar": false, "nearest_neighbours_Å": {"V–V": 2.37, "V–Mo": 2.4, "V–Ge": 2.64}, "neighbours": {"V1": "2 Mo at 2.40 Å (180° apart), 4 Ge at 2.64 Å and 8 V at 2.92 Å", "V2": "8 V (2 at 2.37 to 2.38 and 6 at 2.90 to 2.96 Å), 4 Ge (3 at 2.66 and 1 at 2.70 Å) and 2 Mo at 2.91 Å", "Mo": "10 V (2 at 2.40 and 8 at 2.91 Å) and 4 Ge at 2.68 Å", "Ge": "10 V (2 at 2.64, 6 at 2.66 and 2 at 2.70 Å) and 2 Mo at 2.68 Å [icosahedron]"}, "lowest_mixture_of_other_formulas": [{"formula": "V3Ge", "space_group": "Pm-3n", "share_of_atoms": 0.667, "formation_energy_eV_per_atom": -0.384, "structure_is_from": "the Materials Project"}, {"formula": "V3Mo3Ge2", "space_group": "R32", "share_of_atoms": 0.333, "formation_energy_eV_per_atom": -0.36, "structure_is_by_analogy": true}], "energy_above_that_mixture_meV_per_atom": -3}, "structure": {"cell": {"a": 4.754, "c": 4.8}, "sites": [["V", "1a", 0, 0, 0], ["V", "4k", 0.2504, 0.5, 0.2542], ["Mo", "1d", 0, 0, 0.5], ["Ge", "2g", 0, 0.5, 0.7596]], "relaxed_in": "r²SCAN", "before_relaxation": {"source": "a calculated one from the Open Quantum Materials Database", "space_group": "P-4m2", "cell": {"a": 4.761, "c": 4.826}, "sites": [["V", "1a", 0, 0, 0], ["V", "4k", 0.2509, 0.5, 0.2539], ["Mo", "1d", 0, 0, 0.5], ["Ge", "2g", 0, 0.5, 0.7604]]}}, "notes_on_the_results": {"notes": ["The relaxed crystal is itself among the listed phases, one from OQMD.", "No lower state came from starting with parallel or opposed spins."]}, "run_times": {"relaxation_and_ground_state": ["The learned potential PET-OMat, first guess at the structure, which DFT may not use (8 atoms): 7 s on 4 vCPUs (AMD EPYC).", "r²SCAN single point, 10 runs: from 12 s (8 atoms, 392 k-points, light settings) to 60 s (16 atoms, 196 k-points, spin-polarised, light settings) on 4 vCPUs (AMD EPYC), summing to 4.4 min.", "r²SCAN single point, 3 runs (spin-polarised, light settings): from 18 s (8 atoms, 392 k-points) to 22 s (16 atoms, 200 k-points) on 16 vCPUs (AMD EPYC), summing to 61 s.", "r²SCAN relaxation (8 atoms, 320 k-points, 7 steps): 24 s on 4 vCPUs (AMD EPYC).", "r²SCAN single point with band energies (8 atoms, 392 k-points, bands at 193 k-points): 28 s on 4 vCPUs (AMD EPYC).", "Together these used 38 vCPU-minutes."]}}